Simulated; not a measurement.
{"material": "amorphous Hf₃₁Al₃₀Si₂₁Y₁₈ oxide", "nominal_atomic_percent": {"Al": 10.87, "Hf": 11.23, "O": 63.77, "Si": 7.61, "Y": 6.52}, "how_its_cells_were_made": "The learned potential PET-MAD-S 1.6 cooled 6 melts of about 100 atoms (starting temperature 4200 to 4400 K) at 93 to 98 K/ps, with its pressure corrected to DFT's, to 45% of their starting temperature, and then to 300 K in a few ps. VASP, in r²SCAN+rVV10 without spin, then relaxed each glass's atoms and volume at 0 K. Springs kept the hot anions from pairing. So fast a quench leaves more disorder than a real glass has, and the composition may really crystallise or unmix.", "cells": 6, "density": {"method": "The volume that VASP's r²SCAN+rVV10 gave after the learned potential's quench.", "known_error": "It was 4% from the measured density (root mean square) in 45 oxide glasses and dense films.", "g_per_cm3": 5.45}, "thermal_conductivity": {"method": "Calculated by the harmonic theory of Allen and Feldman, in r²SCAN+rVV10 without spin, by our plane-wave PAW DFT code. That relaxed each cell's atoms again at its volume, to 0.003 eV/Å, and found its force constants by perturbation theory, at 500 eV and Γ. They were interpolated to 4×4×4 wavevectors, with the long-ranged forces of the Born charges. A mode's diffusivity sums its couplings to the others by the heat flux, and we gave that sum's delta function a Gaussian's standard deviation of 1.2 to 1.4 meV, which is four spacings of the lower half of the modes. The modes have Bose–Einstein statistics, and the structure is frozen at every temperature. Anharmonicity, the long free paths of sound waves, any electrons' heat and a film's interfaces are left out.", "known_error": "It usually reads low, and it failed its check on films. For about 55 bulk oxide glasses at room temperature, it gave a median 0.8 of the measured value, and 0.65 to 1.1 for eight in ten. About a quarter of those were measured as diffusivities, which we multiplied by our own heat capacities. For 19 oxide and nitride films the median was 0.8 too, but that range was 0.5 to 1.6, and it predicted the changes between one laboratory's films no better than assuming none. In–Zn and In–Ga–Zn oxides read 0.45 to 0.75, and no oxide of Hf or Zr could be checked. Other temperatures are nearly unchecked, and the cold values can be much lower still, as Si₃N₄'s was at 100 K.", "numerical_tests": "In tests on three to fourteen oxide cells each, other k-points, a higher cutoff or HSE06 moved the value at 300 K by under 2%. Twice the atoms moved Al₂O₃'s by 2%, and SiO₂'s by −1 ± 8%. VASP's force constants, with our own sum, agreed within 3% in two cells.", "cautions": ["Some of these results are doubtful; see the notes after them."], "at_300_k_w_per_m_k": 0.792, "its_standard_error_over_the_cells": 0.02, "by_cell_at_300_k_w_per_m_k": {"1": 0.74, "2": 0.822, "3": 0.774, "4": 0.803, "5": 0.848, "6": 0.764}, "thermal_diffusivity_at_300_k_mm2_per_s": 0.344, "by_temperature_w_per_m_k": {"100 K": 0.38, "150 K": 0.534, "200 K": 0.648, "250 K": 0.731, "300 K": 0.792, "400 K": 0.871, "500 K": 0.917, "600 K": 0.945}, "notes_on_the_results": {"cautions": ["In cell 4, some interpolated modes away from Γ are imaginary, and are left out."]}}, "minimum_thermal_conductivity": {"method": "Cahill and Pohl's formula, for comparison, with the speeds of sound from Voigt's averages of VASP's r²SCAN+rVV10 elastic constants. For those a learned potential proposed how the ions follow a strain.", "known_error": "For about 75 oxides and nitrides, the value at 300 K was a median 1.0 times the measured one, and 0.7 to 1.6 for eight in ten. Such cells' Young's moduli average about a fifth under the measured ones, so the speeds are probably a tenth low.", "longitudinal_and_transverse_speeds_km_per_s": [5.26, 2.78], "at_300_k_w_per_m_k": 0.99, "at_high_temperature_w_per_m_k": 1.1}, "thermodynamics": {"method": "Our harmonic sums over the same r²SCAN+rVV10 modes of our DFT code, at constant volume.", "known_error": "They weren't checked against measurements. They leave out anharmonicity, expansion, the glass transition and the configurational entropy.", "heat_capacity_j_per_g_k": {"100 K": 0.162, "150 K": 0.249, "200 K": 0.321, "250 K": 0.378, "300 K": 0.422, "400 K": 0.482, "500 K": 0.519, "600 K": 0.542}, "vibrational_entropy_at_300_k_j_per_k_and_mole_of_atoms": 17.3, "zero_point_energy_mev_per_atom": 81.1}, "vibrations": {"method": "Our sums over the same harmonic r²SCAN+rVV10 modes and Allen–Feldman diffusivities of our DFT code, with the cells pooled. A participation ratio is 1 where all atoms share a mode's energy equally.", "known_error": "They weren't checked against measurements. In four cells of various glasses, VASP's wavenumbers agreed within about 5 cm⁻¹ (root mean square). So small a cell describes the lowest band poorly, and overstates a localised mode's participation ratio.", "columns": ["per cent of the modes", "their mean diffusivity in mm²/s", "per cent of the conductivity at 300 K", "their mean participation ratio at Γ", "per cent of the infrared intensity at Γ, by the Born charges of every cell"], "by_wavenumber_per_cm": {"0 to 100": [7.3, 0.615, 18.6, 0.2, 0.9], "100 to 200": [15.7, 0.405, 25.5, 0.31, 4.0], "200 to 300": [14.7, 0.329, 18.0, 0.42, 9.1], "300 to 400": [13.7, 0.308, 14.1, 0.39, 12.8], "400 to 500": [12.1, 0.283, 9.9, 0.35, 14.2], "500 to 600": [10.4, 0.262, 6.6, 0.32, 14.4], "600 to 700": [7.5, 0.26, 3.9, 0.25, 9.7], "700 to 800": [5.5, 0.179, 1.6, 0.17, 8.7], "800 to 900": [5.3, 0.142, 0.9, 0.11, 9.5], "900 to 1000": [4.7, 0.139, 0.6, 0.09, 9.6], "1000 to 1100": [2.3, 0.144, 0.2, 0.06, 5.1], "1100 to 1200": [0.7, 0.067, 0.0, 0.03, 1.9]}}, "dielectric_response": {"method": "Perturbation theory in r²SCAN+rVV10 by our DFT code, on a shifted 2×2×2 mesh, with the ions' part from the harmonic modes at Γ. One soft mode can dominate that part in a cell, so these are medians over every cell.", "known_error": "These weren't themselves checked against measurements. In 356 oxide cells both constants were a median 2% above those of a method in VASP, whose static constant erred by about 25% against measured oxides. That one was 1.6 to 1.8 times too high for five of nine films with much La or Zr, and only 0.4 to 0.6 of the four highest measured constants, those of Nb₂O₅, SrTa₂O₆, LaLuO₃ and a bismuth borate.", "electronic_dielectric_constant": 3.34, "static_dielectric_constant": 12.7, "mean_born_charges_e": {"Al": 2.86, "Hf": 4.66, "O": -2.08, "Si": 3.33, "Y": 3.75}}, "run_times": ["r²SCAN+rVV10 relaxation, perturbation theory with a field and Allen–Feldman sums in our DFT code, 6 runs (97 to 102 atoms): 517 to 709 s each on 16 vCPUs (AMD EPYC)."]}